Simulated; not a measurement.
{"material": "amorphous SiO₂/largely crystalline HfO₂ with an oxide layer of 75% Zr and 25% Sn", "family": "dipole layers between amorphous silica and largely crystalline hafnia", "design": {"dopant": "Zr", "codopant": "Sn", "share": 25}, "added_cations_1e14_per_cm2": {"Sn": 1.81, "Zr": 5.44}, "method": "Learned potentials made this structure. NEP89 quenched the two films, and PET-MAD relaxed them, and then, with every mass set to 25 u, melted the middle of the stack at 5000 K, held it at 3200 K for 4.5 ps, cooled it to 1400 K in 9 ps and then to 100 K, and relaxed it. r²SCAN at 500 eV (PAW, Γ point, dipole correction) then relaxed it for up to 12 steps, towards 0.12 eV/Å. Atoms tagged 0 stayed where the potentials put them, and those tagged 2 moved as one body. The undoped stacks' and crystalline oxides' values were calculated beforehand in the DFT code, with the same PAW files. A threshold shift is the vacuum step of a blank, which is the same stack with a layer of HfO₂, less this stack's.", "check_against_measurements": "This method missed its check: for six elements, differences between mean shifts were 0.32 V off, where 0.25 was allowed and predicting no change gives 0.44. That supports a large change's direction, and not its size. The other quantities are unchecked. No measured shift was compared for Sn. No measured shift was compared for Zr.", "limits": "There is no silicon channel, gate metal or fixed charge, and the layer was put at the interface by hand. The potentials have no explicit long-range electrostatics. PET-MAD's energies favour large dipoles more than r²SCAN's do, so it probably exaggerates differences between layers. The slab's free faces can set its gap. The melt's height is fixed by an assumed volume for each oxide, which the added thickness mostly repeats.", "note": "This is one small glass. Its step scatters from glass to glass by 0.6 to 1.2 V, depending on the layer, so only the mean of many is a prediction. A state's shares are as the DFT code divides it among the atoms, and another division would give other shares.", "zero_of_the_shifts": "The blank only adds HfO₂ to HfO₂, which should shift nothing, yet its vacuum step lies 0.26 ± 0.05 V from that of the stack with no layer, for an unknown cause. So the zero of these shifts is unsure by about that much, and those from the blank were mostly more negative than the measured ones. This layer's mean shift is negative from the blank and positive from the stack with no layer, so the calculation doesn't show which way it moves a threshold.", "threshold_shift_of_all_cells_V": {"mean": -0.15, "standard_error": 0.069, "cells": 124, "mean_from_the_stack_with_no_layer": 0.107}, "r2SCAN": {"vacuum_step_hafnia_less_silica_eV": -1.624, "slab_gap_eV": 3.122, "highest_filled_state_shares": {"O": 0.96, "Si": 0.0, "Hf": 0.04, "Zr": 0.0, "Sn": 0.0}, "lowest_empty_state_shares": {"O": 0.55, "Si": 0.02, "Hf": 0.04, "Zr": 0.07, "Sn": 0.33}, "threshold_shift_V": 0.533, "largest_force_left_eV_per_angstrom": 0.746, "dopants": {"Sn": {"effective_coordination_number": 4.35, "oxygen_bond_angstrom": 2.013, "share_of_its_oxygens_on_Si": 0.25, "share_of_its_oxygens_on_Hf": 0.5}, "Zr": {"effective_coordination_number": 5.03, "oxygen_bond_angstrom": 2.074, "share_of_its_oxygens_on_Si": 0.19, "share_of_its_oxygens_on_Hf": 0.65}}, "Si_O_Si_bridges": 44, "oxygens_on_one_Si": 8, "O_O_bonds": 0}, "structure_from_the_learned_potentials": {"cell_angstrom": [10.5, 10.5, 29.0], "elements": "O O O Si O O Si Si O O O O O O Si O O Si Si O O O Si O O Si Si Si Si O O O Si Si O O O O O O O O O Si O Si O O O O O O Si Si Si O Si O Si O Si O O Si O Si Si O O O O O O O Hf Hf O O O Hf O O O Hf O Hf Hf O O O O Hf O Hf O O Hf O Hf O Hf O O Hf O Hf O O O O O O Hf O O O O Hf Hf Hf O O O O O Hf O Hf O O O Hf Hf Hf O O Hf O Hf O O O O O O Zr O O O O O O O O Zr O Zr Zr O O Sn Zr O O O O Zr Sn", "tags": "010101000100110001111001111100000010100001110011001100111000000011110011212111122111122221111111211112222122122221112211222111121211211221221121111111111111111111111111", "positions_angstrom": [[1.491, 1.993, 8.647], [2.12, 4.246, 10.002], [9.067, 2.102, 5.141], [6.155, 9.514, 10.578], [9.126, 8.83, 7.299], [2.875, 7.783, 10.096], [10.117, 4.784, 8.023], [3.852, 3.66, 6.31], [1.049, 8.034, 7.366], [1.029, 7.442, 11.844], [8.272, 7.332, 5.298], [5.706, 0.946, 7.868], [5.745, 3.277, 11.459], [0.29, 10.157, 8.788], [5.2, 6.271, 6.925], [8.322, 10.027, 5.104], [3.523, 3.583, 7.87], [1.081, 0.709, 9.688], [2.097, 4.546, 11.571], [0.485, 4.556, 12.046], [6.589, 9.062, 12.065], [2.605, 4.09, 5.398], [10.39, 8.672, 8.301], [2.454, 0.043, 10.269], [9.166, 6.372, 11.544], [7.203, 2.648, 11.115], [10.386, 10.416, 12.367], [9.565, 4.827, 11.161], [1.323, 4.971, 5.772], [8.034, 4.657, 5.495], [4.728, 7.453, 5.919], [4.507, 6.543, 8.372], [7.152, 0.854, 8.619], [3.943, 8.838, 6.215], [1.297, 3.542, 16.205], [4.949, 4.838, 6.22], [9.995, 4.731, 9.612], [9.481, 3.463, 7.319], [6.614, 1.457, 5.422], [8.233, 0.871, 7.4], [0.058, 4.29, 5.033], [7.318, 10.044, 9.56], [2.704, 3.542, 12.687], [4.059, 7.938, 9.026], [1.112, 4.947, 7.4], [1.286, 8.006, 5.753], [7.331, 2.194, 9.551], [3.63, 2.266, 10.204], [4.82, 10.1, 5.788], [6.773, 6.34, 7.186], [8.38, 3.787, 11.457], [10.135, 7.716, 9.562], [9.26, 3.594, 5.702], [5.319, 1.043, 6.278], [2.704, 3.016, 9.117], [3.763, 9.582, 18.183], [3.676, 0.851, 10.986], [9.29, 6.03, 7.384], [9.034, 8.709, 5.674], [0.013, 8.662, 5.025], [8.076, 6.075, 6.302], [2.578, 8.879, 5.364], [1.52, 6.485, 5.276], [8.101, 0.973, 5.777], [9.326, 0.357, 13.551], [2.631, 7.437, 11.657], [10.089, 7.684, 11.172], [3.476, 8.292, 12.725], [3.565, 8.89, 7.794], [4.25, 2.17, 5.882], [5.406, 8.319, 9.822], [5.111, 0.237, 10.655], [6.998, 5.403, 23.269], [6.469, 8.725, 17.184], [4.286, 5.64, 23.369], [4.64, 8.929, 19.849], [0.463, 0.137, 16.021], [5.032, 4.276, 18.863], [1.07, 6.139, 15.046], [4.402, 1.737, 23.408], [8.31, 0.288, 23.411], [8.965, 10.189, 18.558], [0.318, 7.03, 20.281], [9.771, 1.45, 19.42], [5.578, 1.717, 17.615], [7.067, 7.33, 22.582], [1.504, 3.596, 21.799], [5.364, 7.353, 23.802], [0.083, 3.52, 23.388], [2.949, 6.447, 17.661], [0.954, 8.793, 18.115], [6.768, 3.612, 18.21], [1.21, 1.654, 18.3], [1.941, 10.445, 17.26], [8.468, 1.309, 21.032], [8.645, 7.43, 18.957], [9.66, 9.11, 23.204], [3.195, 7.292, 20.621], [3.827, 5.739, 19.487], [9.979, 3.523, 19.118], [9.266, 5.549, 19.622], [8.126, 8.088, 23.975], [8.413, 6.213, 21.438], [9.276, 5.14, 22.962], [5.793, 1.986, 21.975], [7.856, 7.26, 17.104], [2.816, 2.146, 22.326], [4.996, 5.427, 21.554], [0.582, 10.398, 20.18], [2.432, 5.052, 22.806], [3.08, 0.029, 23.568], [8.585, 9.043, 21.493], [6.488, 3.908, 21.82], [7.76, 8.848, 14.298], [3.525, 9.867, 21.234], [2.291, 4.276, 19.86], [10.359, 6.8, 23.448], [4.275, 8.966, 23.038], [4.278, 7.903, 16.956], [9.295, 9.871, 15.382], [4.733, 3.687, 23.883], [5.594, 0.047, 23.528], [8.121, 3.327, 22.867], [3.288, 0.734, 15.757], [9.57, 8.029, 16.328], [10.037, 8.759, 19.724], [7.491, 4.144, 20.15], [9.487, 1.832, 22.745], [5.777, 1.901, 14.075], [0.308, 0.382, 23.356], [6.196, 10.316, 19.758], [4.807, 2.12, 15.804], [6.93, 0.147, 21.902], [1.181, 3.74, 18.172], [8.016, 1.992, 18.402], [2.979, 7.38, 23.264], [1.789, 0.25, 21.835], [2.574, 8.651, 15.966], [1.395, 6.857, 22.057], [5.9, 8.801, 21.635], [0.432, 1.988, 21.238], [10.498, 4.927, 21.352], [0.937, 8.826, 22.171], [5.123, 7.225, 18.815], [7.509, 6.527, 15.22], [3.102, 9.92, 13.974], [2.993, 5.862, 11.877], [9.359, 4.134, 14.478], [5.24, 9.629, 14.262], [7.708, 0.454, 15.827], [6.074, 5.13, 13.463], [3.926, 3.651, 14.984], [9.614, 9.116, 11.716], [1.218, 10.006, 13.199], [7.015, 0.248, 17.911], [6.541, 3.556, 16.137], [1.072, 7.152, 16.839], [6.148, 7.734, 13.924], [4.929, 7.122, 15.314], [0.283, 5.651, 17.962], [7.484, 4.618, 14.798], [0.835, 4.336, 14.519], [7.451, 1.346, 12.023], [0.208, 0.954, 11.093], [7.884, 5.304, 17.809], [3.545, 0.861, 12.598], [6.968, 0.213, 13.573], [4.75, 3.587, 13.143]]}, "structure_after_r2SCAN": {"cell_angstrom": [10.5, 10.5, 29.0], "elements": "O O O Si O O Si Si O O O O O O Si O O Si Si O O O Si O O Si Si Si Si O O O Si Si O O O O O O O O O Si O Si O O O O O O Si Si Si O Si O Si O Si O O Si O Si Si O O O O O O O Hf Hf O O O Hf O O O Hf O Hf Hf O O O O Hf O Hf O O Hf O Hf O Hf O O Hf O Hf O O O O O O Hf O O O O Hf Hf Hf O O O O O Hf O Hf O O O Hf Hf Hf O O Hf O Hf O O O O O O Zr O O O O O O O O Zr O Zr Zr O O Sn Zr O O O O Zr Sn", "tags": "010101000100110001111001111100000010100001110011001100111000000011110011212111122111122221111111211112222122122221112211222111121211211221221121111111111111111111111111", "positions_angstrom": [[1.491, 1.993, 8.647], [2.128, 4.324, 9.894], [9.067, 2.102, 5.141], [6.149, 9.536, 10.557], [9.126, 8.83, 7.299], [2.853, 7.824, 10.054], [10.117, 4.784, 8.023], [3.852, 3.66, 6.31], [1.049, 8.034, 7.366], [1.014, 7.512, 11.816], [8.272, 7.332, 5.298], [5.706, 0.946, 7.868], [5.838, 3.657, 11.25], [0.306, 10.157, 8.756], [5.2, 6.271, 6.925], [8.322, 10.027, 5.104], [3.523, 3.583, 7.87], [1.049, 0.729, 9.667], [2.153, 4.603, 11.454], [0.573, 4.661, 11.976], [6.58, 9.128, 12.059], [2.605, 4.09, 5.398], [10.39, 8.672, 8.301], [2.433, 0.103, 10.256], [9.174, 6.4, 11.555], [7.2, 2.784, 11.058], [10.289, 10.515, 12.312], [9.614, 4.875, 11.158], [1.323, 4.971, 5.772], [8.034, 4.657, 5.495], [4.728, 7.453, 5.919], [4.507, 6.543, 8.372], [7.152, 0.854, 8.619], [3.943, 8.838, 6.215], [1.821, 4.097, 16.04], [4.949, 4.838, 6.22], [9.997, 4.754, 9.606], [9.481, 3.463, 7.319], [6.614, 1.457, 5.422], [8.233, 0.871, 7.4], [0.058, 4.29, 5.033], [7.335, 10.051, 9.564], [2.85, 3.598, 12.48], [4.066, 7.943, 9.017], [1.112, 4.947, 7.4], [1.286, 8.006, 5.753], [7.353, 2.209, 9.539], [3.685, 2.324, 10.117], [4.82, 10.1, 5.788], [6.773, 6.34, 7.186], [8.473, 3.796, 11.491], [10.102, 7.748, 9.574], [9.26, 3.594, 5.702], [5.319, 1.043, 6.278], [2.687, 3.032, 9.084], [3.81, 10.281, 17.781], [3.693, 0.917, 10.894], [9.29, 6.03, 7.384], [9.034, 8.709, 5.674], [0.013, 8.662, 5.025], [8.076, 6.075, 6.302], [2.578, 8.879, 5.364], [1.52, 6.485, 5.276], [8.101, 0.973, 5.777], [9.273, 0.574, 13.454], [2.609, 7.543, 11.623], [10.057, 7.743, 11.185], [3.432, 8.448, 12.647], [3.565, 8.89, 7.794], [4.25, 2.17, 5.882], [5.41, 8.312, 9.83], [5.098, 0.245, 10.547], [6.983, 6.165, 22.853], [6.481, 9.562, 16.986], [4.271, 6.402, 22.953], [4.646, 9.675, 19.475], [0.558, 0.814, 15.703], [5.02, 5.009, 18.436], [1.226, 6.638, 14.777], [4.387, 2.5, 22.993], [8.295, 1.051, 22.995], [9.033, 10.956, 17.826], [0.258, 7.817, 19.855], [9.739, 2.204, 19.008], [5.472, 2.488, 17.282], [7.052, 8.093, 22.167], [1.489, 4.358, 21.384], [5.349, 8.115, 23.386], [0.068, 4.283, 22.972], [3.066, 7.159, 17.3], [1.039, 9.484, 17.751], [6.765, 4.358, 17.803], [1.256, 2.364, 18.027], [1.965, 11.21, 17.032], [8.457, 2.066, 20.614], [8.555, 8.128, 18.459], [9.645, 9.873, 22.788], [3.193, 8.064, 20.222], [3.876, 6.5, 19.108], [9.977, 4.233, 18.71], [9.228, 6.304, 19.194], [8.111, 8.851, 23.56], [8.398, 6.976, 21.022], [9.261, 5.902, 22.547], [5.778, 2.749, 21.56], [7.741, 7.902, 16.548], [2.801, 2.909, 21.911], [4.981, 6.19, 21.138], [0.442, 11.11, 19.788], [2.417, 5.815, 22.39], [3.066, 0.792, 23.152], [8.57, 9.806, 21.078], [6.473, 4.671, 21.405], [7.64, 9.295, 14.547], [3.498, 10.641, 20.804], [2.339, 5.02, 19.525], [10.344, 7.562, 23.033], [4.26, 9.729, 22.622], [4.492, 8.616, 16.593], [9.315, 10.552, 15.441], [4.718, 4.45, 23.468], [5.579, 0.81, 23.113], [8.106, 4.09, 22.451], [3.246, 1.398, 15.537], [9.665, 8.643, 16.055], [9.976, 9.47, 19.174], [7.482, 4.926, 19.731], [9.472, 2.594, 22.33], [5.494, 2.387, 13.976], [0.293, 1.145, 22.94], [6.165, 11.145, 19.427], [4.51, 2.943, 15.599], [6.915, 0.91, 21.487], [1.252, 4.487, 17.9], [7.963, 2.724, 18.049], [2.964, 8.143, 22.848], [1.774, 1.013, 21.419], [2.698, 9.13, 15.615], [1.38, 7.62, 21.641], [5.885, 9.564, 21.22], [0.429, 2.738, 20.819], [10.494, 5.7, 20.927], [0.922, 9.589, 21.756], [5.188, 7.971, 18.496], [8.082, 6.954, 14.638], [3.031, 10.129, 13.823], [3.001, 5.955, 11.846], [9.686, 4.4, 14.44], [5.116, 9.801, 14.327], [7.592, 1.2, 15.495], [6.312, 5.625, 13.238], [3.9, 4.578, 14.588], [9.542, 9.156, 11.738], [1.169, 10.152, 13.067], [6.895, 1.022, 17.564], [6.586, 4.167, 15.74], [1.166, 7.812, 16.467], [6.442, 7.913, 13.756], [5.779, 7.423, 15.63], [0.374, 6.33, 17.621], [7.829, 5.035, 14.532], [1.173, 4.803, 14.352], [7.209, 1.537, 12.06], [0.108, 1.004, 11.001], [7.94, 5.97, 17.316], [3.62, 1.006, 12.48], [6.714, 0.594, 13.736], [4.862, 4.136, 12.887]]}, "run_times": ["melt and quench of 2 cells with the learned potential PET-MAD, 64 runs (168 atoms): 4,384 to 7,392 s each on 4 vCPUs (AMD EPYC).", "r²SCAN relaxation, 128 runs (168 atoms): 112 to 1,447 s each on 16 vCPUs (AMD EPYC, Intel Xeon).", "HSE06 single point, 4 runs (168 atoms): 461 to 690 s each on 16 vCPUs (AMD EPYC, Intel Xeon)."]}